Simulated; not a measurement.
{"formula": "Ca3Ni6Sn2", "space_group": "Im-3m", "property": "relaxed structure and formation energy", "method": {"name": "r²SCAN", "program": "dft", "known_error": "On alloys and other crystals with few anions or none in our tests, it missed measured formation enthalpies by 0.05 eV per atom and volumes by 1.5% on average. Its competing phases and elements may have used any of our builds. Put on one zero, their energies agreed within 0.13 meV per atom in nine of ten, but about one magnetic run in fifty ended in another state."}, "notes": ["A learned potential took the relaxation's first steps, and DFT finished it. No distortion of lower symmetry was looked for, except any that an order of spins or orbitals brings, so the crystal may be unstable against one.", "In our tests the cohesive energies of 22 transition metals missed by 0.4 eV per atom on average, and a compound carries its elements' errors in proportion.", "The states at the Fermi level are averaged over about 0.1 eV.", "The formation energy is relative to fcc Ca, ferromagnetic fcc Ni and grey Sn.", "r²SCAN puts grey tin, the reference for Sn, about 0.1 eV per atom too far below white tin, the metal (against the real difference in Mehl et al., arXiv:2010.07168). So a metal's formation energy can be about 0.1 eV too high for each Sn atom, as our fit to measured intermetallics also finds, with a wide scatter. That changes its energy above the hull only where elemental Sn is a competing phase."], "values": {"formation_energy_eV_per_atom": -0.238, "cohesive_energy_eV_per_atom": 3.94, "band_gap_eV": 0.0, "states_at_fermi_level_per_eV_per_atom": 0.7, "unenhanced_sommerfeld_coefficient_mJ_per_K2_per_mol_of_atoms": 1.64, "density_g_per_cm3": 6.16, "volume_Å3_per_atom": 17.4, "magnetic_order": "antiferromagnetic", "kind_of_order_is_decided_in_this_method": true, "net_moment_μB_per_formula_unit": 0.0, "formation_energy_with_spin_orbit_eV_per_atom": -0.239, "band_gap_with_spin_orbit_eV": 0.0, "states_at_fermi_level_with_spin_orbit_per_eV_per_atom": 0.69, "dimensions_of_bonding": 3, "is_polar": false, "nearest_neighbours_Å": {"Ni–Sn": 2.55, "Ca–Ni": 2.81}, "neighbours": {"Ca": "8 Ni (4 at 2.81 and 4 at 3.11 Å) and 4 Sn at 3.26 Å", "Ni": "2 Sn at 2.55 Å, 6 Ni (4 at 2.64 and 2 at 2.97 Å) and 4 Ca (2 at 2.81 and 2 at 3.11 Å)", "Sn": "6 Ni at 2.55 Å and 6 Ca at 3.26 Å [icosahedron]"}, "shortest_distances_of_other_pairs_Å": {"Ca–Ca": 3.72}, "energy_above_hull_meV_per_atom": null}, "structure": {"cell": {"a": 9.148}, "sites": [["Ca", "12e", 0.2965, 0, 0], ["Ni", "24h", 0, 0.3378, 0.3378], ["Sn", "8c", 0.25, 0.25, 0.25]], "relaxed_in": "r²SCAN", "before_relaxation": {"source": "a guess, made by putting other elements into a known structure and scaling its cell", "space_group": "Im-3m", "cell": {"a": 9.105}, "sites": [["Ca", "12e", 0.2926, 0, 0], ["Ni", "24h", 0, 0.3287, 0.3287], ["Sn", "8c", 0.25, 0.25, 0.25]]}}, "notes_on_the_results": {"notes": ["Relaxing this order promised next to no gain, so its structure is the one that was relaxed without spin.", "The energy above the hull has no value, since the competing phases weren't searched for spins that no one atom holds, which could lower them too. Nor were the elements, so the formation energy may be too low. The crystal's state without spin lies at least 111 meV per atom above the hull, by our list of measured and predicted phases in the same method, and perhaps much more.", "The values with spin–orbit coupling rest on a further run, with no atom moved and the spins started along c. All the others leave it out. The coupling's change in the states at the Fermi level is only rough, above all near a band's edge, since its tetrahedra aren't corrected for the bands' curvature.", "The spin density's absolute value adds up to 0.44 μB per formula unit, and the moments within atomic spheres, without their signs, to 0.12. Before it's relaxed, this state lies 3.2 meV per atom below the one without spin, and 3.3 on a finer k-mesh. Another pattern of the spins is too close in energy to rank, so the pattern is in doubt, and with it the bands near the Fermi level. DFT often gives a metal weak moments that the real one lacks, so this one's may not be real.", "The lowest ferrimagnetic state lies 1.0 meV per atom above this one, with the full k-points and before either is relaxed."]}, "run_times": {"relaxation_and_ground_state": ["The learned potential PET-OMat, first guess at the structure, which DFT may not use (22 atoms): 8 s on 4 vCPUs (AMD EPYC).", "r²SCAN single point, 6 runs (22 atoms): from 17 s (3×3×3 k-mesh, spin-polarised) to 64 s (5×5×5 k-mesh, spin-polarised, light settings) on 4 vCPUs (Intel Xeon), summing to 3.5 min.", "r²SCAN single point, 7 runs: from 18 s (44 atoms, 54 k-points, spin-polarised, light settings) to 3.0 min (22 atoms, 5×5×5 k-mesh, spin-polarised, light settings) on 16 vCPUs (Intel Xeon), summing to 7.6 min.", "r²SCAN relaxation (22 atoms, 5×5×5 k-mesh, 5 steps): 14 s on 16 vCPUs (Intel Xeon).", "r²SCAN single point, 13 runs: from 37 s (22 atoms, 4×4×4 k-mesh, spin-polarised, light settings) to 7.6 min (44 atoms, 32 k-points, spin-polarised, light settings) on 4 vCPUs (Intel Xeon), summing to 42 min.", "r²SCAN single point, 2 runs (44 atoms, spin-polarised): 3.0 min (500 k-points) and 3.9 min (128 k-points) on 16 vCPUs (Intel Xeon).", "r²SCAN single point with band energies (44 atoms, 128 k-points, bands at 36 k-points, spin-polarised): 4.0 min on 16 vCPUs (Intel Xeon).", "r²SCAN single point with density of states (44 atoms, 32 k-points, 256-point k-mesh for the density of states, spin-polarised): 6.6 min on 4 vCPUs (Intel Xeon).", "r²SCAN+SOC single point with density of states (44 atoms, 32 k-points, 256-point k-mesh for the density of states): 2.8 h on 16 vCPUs (Intel Xeon).", "Together these used 53 vCPU-hours."]}}